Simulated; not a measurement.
{"formula": "Y2IrSi2", "space_group": "C2/m", "property": "surface energy and work function", "of": {"face": "(0 0 1)", "termination": "Y, with Si at 0.18 Å beneath it as cut"}, "method": {"name": "r²SCAN on a slab", "program": "dft", "known_error": "In our r²SCAN tests on four faces of Fe and Ni, work functions were 0.25 to 1.0 eV too low, and Fe's mean surface energy matched measurement; other magnets' are untested."}, "notes": ["The slab was started in the crystal's magnetic order, and no other was tried at the face.", "The surface stress is rough: in our test on one face of a metal, it went from 0.8 to 1.9 N/m with the mesh and the thickness.", "The slab is bare and stoichiometric. A learned potential (PET-OMat) chose its cut and starting positions, from which r²SCAN relaxed it. A reconstruction may have been missed, and no other thickness was tried.", "The values leave out spin–orbit coupling.", "The remaining notes are on the crystal's structure and ground state.", "r²SCAN can give a metal moments that are too large, or that the real one lacks, and can choose the wrong order."], "structure": {"cell": {"a": 10.656, "b": 4.197, "c": 10.041, "beta": 119.28}, "sites": [["Y", "4i", 0.0067, 0, 0.1793], ["Y", "4i", 0.1854, 0, 0.6041], ["Ir", "4i", 0.2725, 0, 0.1223], ["Si", "4i", 0.3556, 0, 0.9346], ["Si", "4i", 0.4951, 0, 0.6251]], "relaxed_in": "r²SCAN", "starting_structure": "a calculated one, made by putting other elements into a structure from the Materials Project or the Crystallography Open Database and relaxing it with the learned potential PET-OMat", "slab": {"atoms": 20, "thickness_A": 17.5, "surface_cell": {"a": 4.2, "b": 5.73, "gamma": 111.5}}}, "values": {"surface_energy_J_per_m2": 1.25, "work_function_eV": 2.97, "tensile_surface_stress_averaged_over_directions_N_per_m": 1.3, "outer_atoms_move_out_from_slab_middle_A": {"Y": -0.03}}, "ground_state": {"method": "r²SCAN", "program": "dft", "energy_above_hull_meV_per_atom": 0, "magnetic_order": "ferromagnetic"}, "notes_on_the_results": {"notes": ["The cut breaks 17.9 Y–Si (3.01 Å), 13.4 Y–Y (3.45 to 3.67 Å) and 4.5 Si–Si (2.57 Å) bonds per nm², for the two new faces together."]}, "run_times": {"this_property": ["The learned potential PET-OMat, first guess at the structure, which DFT may not use (10 atoms): 19 s on 4 vCPUs (AMD EPYC).", "The learned potential PET-OMat, screening and relaxations of candidate slabs, 3 runs (at most 96 atoms): from 24 s (1 face) to 3.4 min (14 faces) on 16 vCPUs, summing to 4.2 min.", "r²SCAN relaxation in a fixed cell, 3 runs (spin-polarised, cell with vacuum): from 55 s (20 atoms, 81 k-points, 6 steps) to 3.0 min (50 atoms, 16 k-points, 7 steps) on 16 vCPUs, summing to 5.3 min.", "r²SCAN single point, 6 runs (spin-polarised): from 54 s (10 atoms, 1,014 k-points) to 3.1 min (20 atoms, 169 k-points, cell with vacuum) on 16 vCPUs, summing to 12 min.", "Together these used 5.8 vCPU-hours.", "These runs were for 3 cuts of its faces together."]}}